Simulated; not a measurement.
{"formula": "AuIn", "space_group": "P6_3/mmc", "property": "band gap", "method": {"name": "HSE06, without phonons or spin–orbit coupling", "program": "dft", "known_error": "In our tests HSE06 closed several narrow gaps, of up to 0.3 eV, and an optical one of 0.75 eV. A zero can also be false where the real crystal has a lower symmetry."}, "structure": {"cell": {"a": 4.28, "c": 5.634}, "sites": [["Au", "2a", 0, 0, 0], ["In", "2c", "1/3", "2/3", 0.25]], "relaxed_in": "r²SCAN", "starting_structure": "a calculated one, made by putting other elements into a structure from the Materials Project or the Crystallography Open Database and relaxing it with the learned potential PET-OMat"}, "values": {"band_gap_eV": 0.0, "band_gap_with_spin_orbit_eV": null}, "measured": ["Measured on AuIn (phase not stated): band gap 0 eV (a metal, no gap)."], "ground_state": {"method": "r²SCAN", "program": "dft", "energy_above_hull_meV_per_atom": 0, "band_gap_eV": 0.0, "band_gap_with_spin_orbit_eV": 0.0, "magnetic_order": "none"}, "notes_on_the_results": {"notes": ["HSE06 with spin–orbit coupling wasn't run, since so plain a metal would have no gap with it either."]}, "run_times": {"this_property": ["HSE06 single point with band energies (4 atoms, 245 k-points, bands at 6 k-points): 13 s on 16 vCPUs (AMD EPYC)."]}}